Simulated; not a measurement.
{"formula": "Ni", "space_group": "Fm-3m", "property": "optical response and colour of a metal", "method": {"name": "r²SCAN", "program": "dft", "known_error": "In our tests on 21 metals, its reflectance near 633 nm missed the measured one by 4 percentage points in the median, but by 19 to 28 in copper, TiN and AuAl₂, and in an earlier test by 38 in VN."}, "notes": ["The spectrum is that of independent particles, without local fields or spin–orbit coupling. The free electrons' damping isn't calculated, but taken as 0.1 eV. The transitions between bands are smeared by 0.1 eV, and their lifetimes, which would smooth peaks and dips, are left out.", "A reflectance is a flat surface's at normal incidence, and the colour is that of its mirror reflection in daylight. They and ε are means over polarisations. The film is free-standing and has that mean ε, and the sunlight is AM1.5G. The sphere is far smaller than the wavelength, and a value for a range is a mean over photon energy. The dip is the lowest clear local minimum from 390 to 750 nm, and its place is only rough.", "These are the figures of the magnetic order that is given, and can change much with that order. The plasma energy and colour can be far off if the moments are false.", "The lowest plasmon is taken as the first energy at which ε₁ rises through zero with an ε₂ under 2, or under 5 if that zero is sharp. The strongest peak of energy loss can lie far higher.", "The remaining notes are on the crystal's structure and ground state.", "r²SCAN can give a metal moments that are too large, or that the real one lacks, and can choose the wrong order."], "caution": "The crystal's structure or ground state is in some doubt; see the notes after the results.", "structure": {"cell": {"a": 3.478}, "sites": [["Ni", "4a", 0, 0, 0]], "relaxed_in": "r²SCAN", "starting_structure": "a calculated one from the Open Quantum Materials Database"}, "values": {"unscreened_plasma_energy_of_free_electrons_eV": 7.8, "lowest_plasmon_eV": 5.11, "interband_onset_eV": null, "reflectance_percent": {"450 nm": 71, "550 nm": 69, "633 nm": 68, "650 nm": 69}, "permittivity_at_633_nm": {"ε1": -13, "ε2": 23}, "dip_in_reflectance": {"wavelength_nm": 580, "reflectance_percent": 67}, "interband_ε2": {"0.5 eV": 30, "0.75 eV": 26, "1 eV": 24, "1.25 eV": 34, "1.5 eV": 28, "2 eV": 22, "3 eV": 9.1, "5 eV": 3.2}, "plasmonic_quality_−ε1/ε2_at_633_nm": 0.58, "colour_CIELAB": {"L*": 87, "a*": -2, "b*": -2, "C*": 3}, "sunlight_absorbed_by_an_opaque_piece_percent": 26, "daylight_through_a_10_nm_film_percent": 17, "absorption_of_a_small_sphere_in_water_um2_per_um3": {"400 to 700 nm": 13, "700 to 1350 nm": 3.5}, "mean_interband_ε2_from_800_to_2500_nm": 29}, "measured": ["Measured: plasma energy 4.9 eV.", "Measured: plasma energy 4.88 eV (Drude fit by eye to infrared optical constants)."], "ground_state": {"method": "r²SCAN", "program": "dft", "energy_above_hull_meV_per_atom": 0, "magnetic_order": "ferromagnetic"}, "notes_on_the_results": {"notes": ["With the transitions between bands, the lowest plasmon lies at 5.11 eV, where the mean ε₁ rises through zero and ε₂, with the free electrons' part, is 3.5. With such a loss a zero counts only if its width is under a fifth of its energy, and this one's is 0.91 eV.", "Up to 8 eV, the mean ε₂ of the transitions between bands has local peaks of 34 at 1.3 eV and 8.4 at 6.2 eV. It is already over 1 at 0.3 eV, the lowest energy that is looked at, so no onset is given. A clear window, in which it stays under 1 just above the plasmon, is looked for only where the plasmon lies under 5 eV.", "Between 0.5 and 5 eV, a small sphere of it in water absorbs with its most prominent peak at 4.71 eV, where its cross-section for each volume is 125 μm² per μm³ and ε is −2.4 + 3.7i. The sphere's plasmon needs ε₁ near −3.5 and a small ε₂.", "The remaining notes are on the crystal's structure and ground state.", "The crystal's relaxation began in space group Im-3m with 1 atom in the primitive cell, and didn't keep that symmetry.", "Only estimates put some other structures of this formula higher, so one may still be lower. They rest partly on a stored DFT result in the DFT code's r²SCAN, and partly on a structure that a learned potential relaxed, and DFT didn't."]}, "run_times": {"this_property": ["r²SCAN single point with independent-particle optics (1 atom, 27×27×27 k-mesh, 10 empty bands, spin-polarised): 2.0 min on 4 vCPUs (AMD EPYC)."]}}